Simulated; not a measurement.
{"property": "hyperfine couplings of a paramagnetic defect, as ESR and ENDOR would see them", "host": "4H-SiC", "formula": "SiC", "defect": "B on a site of Si next to Mg on a site of Si", "symbol": "B_Si–Mg_Si", "charge": -1, "spin_S": "1", "lies_on": "the quasi-cubic site of Si and the quasi-cubic site of Si", "method": "Every coupling is calculated by DFT, and not measured, in the plane-wave PAW program VASP 6.6.1 (a patched build), with the tensors as in Szász, Hornos, Marsman and Gali (Phys. Rev. B 88, 075202). Each is under its method's name: the screened hybrid HSE06; DD-PBE0, an unscreened hybrid with a share of 1/ε∞ = 0.151 of exact exchange (with ε∞ from r²SCAN in our DFT code); the meta-GGA r²SCAN; or the GGA PBEsol. With less exact exchange a trapped carrier tends to spread further. The cell has 160 sites, on r²SCAN's lattice from our DFT code, with the Γ point alone, a cutoff of 405 eV and the PAW files B, C, Mg_pv and Si_GW. The starting structure and the spin came from an earlier search over sites, shapes and spins, in r²SCAN and HSE06 in our DFT code. HSE06 relaxed it at that spin, aiming at forces under 0.05 eV/Å. Each method was then made self-consistent at that one structure and spin, from HSE06's orbitals. To show the one k-point's error, which is probably smaller in the hybrids, PBEsol was also run on a 2×2×2 Monkhorst–Pack mesh. The contact term includes VASP's perturbative term for the core's polarisation at B and C, which VASP finds with a GGA's potential in every method. It leaves out the frozen core's polarisation at Mg and Si. The calculation is scalar-relativistic, with no spin–orbit coupling, and so has no g shift and no orbital term. It has no vibrations either. Nuclear spins, moments and abundances are from EasySpin's table, after Stone (IAEA INDC(NDS)-0658 and 0650).", "lab_check": "For nuclei other than transition-metal guests' own, the method passed its check against 73 measured couplings of 45 centres: HSE06's median error in a coupling's size was 7%, with 65 within 30%. DD-PBE0's was 7%, r²SCAN's 10% and PBEsol's 19%. HSE06's median error in 16 measured quadrupole couplings' sizes was 8%, and 58 of 71 centres had the point group of their source's model. Signs weren't checked, and many of the measured values were read from abstracts or from others' tables. Another 8 measured centres have no finished calculation.", "known_error": "In tests in HSE06 on a few centres, the largest coupling of the atom with the most spin changed by up to 7% in a cell twice as large (5 centres, in SiC, AlN, Si₃N₄ and HfO₂), by up to 3% with a higher cutoff and finer grids (9 centres), and by under 1% when relaxed further (10). In the first two of those tests, weaker couplings changed by up to 11% and 6%. All of those were at the Γ point. For five more centres in smaller cells of InGaZnO₄, In₂O₃ and ZnO, three of them at a mean-value point, the higher cutoff and finer grids changed none by over 4%. In narrower gaps the spin reaches further, and the errors are larger: for Se⁺ in Si, in PBEsol, 512 sites on a mesh changed the nearest Si's coupling by about 20%, and a weaker one by over a factor of two. Each PAW file was tested on a few small radicals or free ions, against all-electron X2C in PySCF in the same functional, with the coupling's operator by our own code. Each isotope below has VASP's error in a for the worst test with s-like spin, and for the worst with pure p or d spin, whose a comes from polarisation alone, where there was such a test. Those errors are percentages of the all-electron HSE06 value, and a positive one lies on the side away from zero. With p or d spin, much of r²SCAN's and PBEsol's difference from HSE06 in a is this error in the core's treatment, so b and the atoms' spins compare the functionals more fairly. The field gradients weren't tested in that way. Quadrupole couplings of B, Zn, Ga, Ge and In may be somewhat off. Searching 61 defects again, with three times the random moves, found a lower state at 7 of their 183 stable charges (4%).", "definitions": "Couplings are for H = S·A·I, with the state's whole spin S, and include the sign of the isotope's magnetic moment. The isotropic part a is the contact term. The axial part b is half of the dipolar principal value of largest size, so an axial tensor has a + 2b along its axis and a − b across it. At g = 2, 28.0 MHz splits a line by 1 mT. Vzz is the electric field gradient's principal value of largest size, and η is |Vxx − Vyy|/|Vzz|. In the methods other than HSE06, b and Vzz are from the principal values whose axes lie nearest to HSE06's. An atom's spin is the net spin, in electrons, of all the space that is nearer to it than to any other atom, so a vacancy's is shared among its neighbours. The parts by angular momentum are those within its PAW sphere, which misses much of a diffuse orbital and can take in some of a neighbour's. Places are in Å from the defect's middle. They and the axes are in the Cartesian frame of the primitive cell below. A small v is a vacancy.", "notes": ["Another state, with Sz = 0, was relaxed too, and in HSE06 lies 0.01 eV below this one, which is too close to tell which is the ground state. That one has opposed spins, and so is a mixture of spin states, whose own energies usually lie further apart."], "structure_in_HSE06": {"in_words": "One B lies on a 4-fold site of Si, with 4 C at 1.67 to 1.78 Å. One Mg lies on a 4-fold site of Si, with 4 C at 2.08 to 2.16 Å. Those two atoms are 3.04 Å apart.", "atoms_as_element_x_y_z_spin": ["B -1.52 -0.02 0.02 0.00", "Mg 1.52 0.02 -0.02 0.11", "C -0.34 0.93 -0.66 0.58", "C -1.50 -0.01 1.77 0.01", "C -1.50 -1.67 -0.58 0.01", "C -2.96 0.83 -0.59 0.10", "C 1.57 -0.02 2.05 0.07", "C 3.26 0.96 -0.70 0.11", "C 1.58 -2.03 -0.71 0.52"]}, "spin_on_all_atoms_by_element": {"HSE06": {"B": 0.0, "C": 1.82, "Mg": 0.11, "Si": 0.07}, "DD-PBE0": {"B": 0.0, "C": 1.8, "Mg": 0.11, "Si": 0.09}, "r²SCAN": {"B": -0.01, "C": 1.84, "Mg": 0.11, "Si": 0.06}, "PBEsol": {"B": 0.01, "C": 1.76, "Mg": 0.09, "Si": 0.14}, "PBEsol on the mesh": {"B": 0.01, "C": 1.74, "Mg": 0.1, "Si": 0.14}}, "isotopes": {"¹¹B": {"I": "3/2", "γ/2π_MHz/T": 13.663, "Q_barn": 0.04059, "natural_abundance_percent": 80.1, "tests_on_radicals": {"with s-like spin": {"all_electron_a_in_HSE06_MHz": 375, "VASP's_error_percent": {"HSE06": 1, "r²SCAN": 2, "PBEsol": 4}}, "with pure p spin": {"all_electron_a_in_HSE06_MHz": -22.0, "VASP's_error_percent": {"HSE06": 99, "r²SCAN": -81, "PBEsol": 5}}, "VASP's_error_in_b_in_HSE06_percent": 2}}, "²⁵Mg": {"I": "5/2", "γ/2π_MHz/T": -2.608, "Q_barn": 0.199, "natural_abundance_percent": 10.0, "tests_on_radicals": {"with s-like spin": {"all_electron_a_in_HSE06_MHz": -177, "VASP's_error_percent": {"HSE06": 0, "r²SCAN": -6, "PBEsol": 0}}, "VASP's_error_in_b_in_HSE06_percent": 1}}, "¹³C": {"I": "1/2", "γ/2π_MHz/T": 10.708, "natural_abundance_percent": 1.07, "tests_on_radicals": {"with s-like spin": {"all_electron_a_in_HSE06_MHz": 288, "VASP's_error_percent": {"HSE06": 1, "r²SCAN": 9, "PBEsol": 5}}, "with pure p spin": {"all_electron_a_in_HSE06_MHz": 83.2, "VASP's_error_percent": {"HSE06": 5, "r²SCAN": 40, "PBEsol": 19}}, "VASP's_error_in_b_in_HSE06_percent": 3}}, "²⁹Si": {"I": "1/2", "γ/2π_MHz/T": -8.465, "natural_abundance_percent": 4.6832, "tests_on_radicals": {"with s-like spin": {"all_electron_a_in_HSE06_MHz": -416, "VASP's_error_percent": {"HSE06": 1, "r²SCAN": -5, "PBEsol": 2}}, "with pure p spin": {"all_electron_a_in_HSE06_MHz": -145, "VASP's_error_percent": {"HSE06": 3, "r²SCAN": -15, "PBEsol": 8}}, "VASP's_error_in_b_in_HSE06_percent": -1}}}, "about_the_shells": "No symmetry was imposed on the runs. The approximate point group has those of the crystal's operations that keep the nearby atoms within 0.07 Å (0.2 Å in a flexible network, if its bonds match), and the main spins and their couplings within 15%, in HSE06 or on a mesh if one was run. Spins and tensors are averaged over it, since the supercell and its k-point often have less symmetry than the defect. Where they split like nuclei by more than that, the group found is too low. A shell is the nuclei of one element that lie about as far from the defect's middle and whose principal values match within about 5% of the largest, by symmetry or by chance. Its values are their mean, and its place, neighbours and axis are those of one of them. Only the defect's own atoms, those with the most spin and the most strongly coupled are given, and none that lies nearly as close to the defect's image in the next cell. The values are for one frozen structure, whose spin can be gathered on fewer atoms than ESR finds. A real centre that hops or tunnels between like distortions shows their average, and one on another of the host's sites may differ.", "approximate_point_group": "C1", "shells": [{"nucleus": "¹¹B", "count": 1, "role": "the defect's own", "place_Å": "-1.52 -0.02 0.02", "from_the_nearest_atom_with_the_most_spin_Å": 1.67, "neighbours": "4 C at 1.67 to 1.78 Å", "spin_on_each_atom": {"HSE06": -0.002, "DD-PBE0": 0.002, "r²SCAN": -0.005, "PBEsol": 0.011, "PBEsol on the mesh": 0.011}, "spin_in_its_sphere_in_HSE06": {"s": -0.004, "p": -0.005}, "isotropic_a_MHz": {"HSE06": -10.7, "DD-PBE0": -9.53, "r²SCAN": -11.8, "PBEsol": -6.99, "PBEsol on the mesh": -7.04}, "core's_part_of_a_in_HSE06_MHz": 0.21, "axial_b_MHz": {"HSE06": 0.9, "DD-PBE0": 0.88, "r²SCAN": 0.89, "PBEsol": 0.79, "PBEsol on the mesh": 0.8}, "principal_values_in_HSE06_MHz": [-12.2, -11.0, -8.89], "axis_of_b_in_HSE06": "0.93 0.29 -0.22", "quadrupole_coupling_eQVzz/h_MHz": {"HSE06": -0.46, "DD-PBE0": -0.48, "r²SCAN": -0.49, "PBEsol": -0.52, "PBEsol on the mesh": -0.53}, "η_in_HSE06": 0.97}, {"nucleus": "²⁵Mg", "count": 1, "role": "the defect's own", "place_Å": "1.52 0.02 -0.02", "from_the_nearest_atom_with_the_most_spin_Å": 2.16, "neighbours": "4 C at 2.08 to 2.16 Å", "spin_on_each_atom": {"HSE06": 0.114, "DD-PBE0": 0.108, "r²SCAN": 0.107, "PBEsol": 0.093, "PBEsol on the mesh": 0.105}, "spin_in_its_sphere_in_HSE06": {"s": -0.002, "p": 0.035, "d": 0.013}, "isotropic_a_MHz": {"HSE06": 2.8, "DD-PBE0": 2.85, "r²SCAN": 1.25, "PBEsol": 0.84, "PBEsol on the mesh": 0.13}, "axial_b_MHz": {"HSE06": 1.77, "DD-PBE0": 1.65, "r²SCAN": 1.65, "PBEsol": 1.33, "PBEsol on the mesh": 1.45}, "principal_values_in_HSE06_MHz": [6.35, 1.49, 0.56], "axis_of_b_in_HSE06": "-0.46 -0.26 0.85", "quadrupole_coupling_eQVzz/h_MHz": {"HSE06": -13.4, "DD-PBE0": -12.2, "r²SCAN": -12.0, "PBEsol": -9.57, "PBEsol on the mesh": -10.3}, "η_in_HSE06": 0.44}, {"nucleus": "¹³C", "count": 1, "role": "the one with the most spin in HSE06", "place_Å": "-0.34 0.93 -0.66", "neighbours": "1 B at 1.67 Å, 2 Si at 1.88 to 1.89 Å and 1 Mg at 2.16 Å", "spin_on_each_atom": {"HSE06": 0.578, "DD-PBE0": 0.547, "r²SCAN": 0.565, "PBEsol": 0.473, "PBEsol on the mesh": 0.48}, "spin_in_its_sphere_in_HSE06": {"s": 0.019, "p": 0.308}, "isotropic_a_MHz": {"HSE06": 29.4, "DD-PBE0": 25.5, "r²SCAN": 50.9, "PBEsol": 20.7, "PBEsol on the mesh": 20.8}, "core's_part_of_a_in_HSE06_MHz": -31.7, "axial_b_MHz": {"HSE06": 26.5, "DD-PBE0": 25.1, "r²SCAN": 26.5, "PBEsol": 20.7, "PBEsol on the mesh": 21.6}, "principal_values_in_HSE06_MHz": [82.3, 4.08, 1.69], "axis_of_b_in_HSE06": "0.83 -0.46 0.31"}, {"nucleus": "¹³C", "count": 1, "place_Å": "1.58 -2.03 -0.71", "from_the_nearest_atom_with_the_most_spin_Å": 3.53, "neighbours": "3 Si at 1.85 to 1.86 Å and 1 Mg at 2.16 Å", "spin_on_each_atom": {"HSE06": 0.524, "DD-PBE0": 0.472, "r²SCAN": 0.466, "PBEsol": 0.357, "PBEsol on the mesh": 0.386}, "spin_in_its_sphere_in_HSE06": {"s": 0.016, "p": 0.282}, "isotropic_a_MHz": {"HSE06": 22.5, "DD-PBE0": 18.1, "r²SCAN": 35.0, "PBEsol": 12.2, "PBEsol on the mesh": 13.5}, "core's_part_of_a_in_HSE06_MHz": -28.9, "axial_b_MHz": {"HSE06": 24.5, "DD-PBE0": 22.2, "r²SCAN": 22.4, "PBEsol": 16.1, "PBEsol on the mesh": 17.7}, "principal_values_in_HSE06_MHz": [71.5, -2.74, -1.39], "axis_of_b_in_HSE06": "0.05 0.95 0.30"}, {"nucleus": "¹³C", "count": 1, "place_Å": "-2.96 0.83 -0.59", "from_the_nearest_atom_with_the_most_spin_Å": 2.63, "neighbours": "1 B at 1.78 Å and 3 Si at 1.88 to 1.90 Å", "spin_on_each_atom": {"HSE06": 0.098, "DD-PBE0": 0.101, "r²SCAN": 0.103, "PBEsol": 0.106, "PBEsol on the mesh": 0.105}, "spin_in_its_sphere_in_HSE06": {"s": 0.01, "p": 0.055}, "isotropic_a_MHz": {"HSE06": 29.4, "DD-PBE0": 27.8, "r²SCAN": 31.9, "PBEsol": 24.9, "PBEsol on the mesh": 27.3}, "core's_part_of_a_in_HSE06_MHz": -5.01, "axial_b_MHz": {"HSE06": 4.84, "DD-PBE0": 4.93, "r²SCAN": 4.96, "PBEsol": 4.8, "PBEsol on the mesh": 4.94}, "principal_values_in_HSE06_MHz": [39.1, 24.7, 24.4], "axis_of_b_in_HSE06": "0.97 -0.20 0.12"}, {"nucleus": "²⁹Si", "count": 1, "place_Å": "0.00 2.65 0.01", "from_the_nearest_atom_with_the_most_spin_Å": 1.88, "neighbours": "4 C at 1.88 to 1.90 Å", "spin_on_each_atom": {"HSE06": 0.006, "DD-PBE0": 0.008, "r²SCAN": 0.004, "PBEsol": 0.014, "PBEsol on the mesh": 0.014}, "spin_in_its_sphere_in_HSE06": {"s": -0.004, "p": -0.006, "d": 0.011}, "isotropic_a_MHz": {"HSE06": 17.0, "DD-PBE0": 15.4, "r²SCAN": 15.9, "PBEsol": 11.9, "PBEsol on the mesh": 9.68}, "axial_b_MHz": {"HSE06": -0.37, "DD-PBE0": -0.52, "r²SCAN": -0.51, "PBEsol": -0.76, "PBEsol on the mesh": -0.41}, "principal_values_in_HSE06_MHz": [17.6, 17.1, 16.2], "axis_of_b_in_HSE06": "-0.03 0.99 0.14"}, {"nucleus": "¹³C", "count": 1, "place_Å": "3.26 0.96 -0.70", "from_the_nearest_atom_with_the_most_spin_Å": 3.6, "neighbours": "3 Si at 1.83 Å and 1 Mg at 2.09 Å", "spin_on_each_atom": {"HSE06": 0.108, "DD-PBE0": 0.116, "r²SCAN": 0.111, "PBEsol": 0.114, "PBEsol on the mesh": 0.12}, "spin_in_its_sphere_in_HSE06": {"s": 0.004, "p": 0.061}, "isotropic_a_MHz": {"HSE06": 6.7, "DD-PBE0": 5.59, "r²SCAN": 8.25, "PBEsol": 4.0, "PBEsol on the mesh": 4.53}, "core's_part_of_a_in_HSE06_MHz": -6.24, "axial_b_MHz": {"HSE06": 5.3, "DD-PBE0": 5.61, "r²SCAN": 5.41, "PBEsol": 5.27, "PBEsol on the mesh": 5.42}, "principal_values_in_HSE06_MHz": [17.3, 1.76, 1.05], "axis_of_b_in_HSE06": "0.81 0.57 -0.16"}, {"nucleus": "²⁹Si", "count": 1, "place_Å": "-0.02 0.88 -2.52", "from_the_nearest_atom_with_the_most_spin_Å": 1.89, "neighbours": "4 C at 1.87 to 1.91 Å", "spin_on_each_atom": {"HSE06": 0.011, "DD-PBE0": 0.012, "r²SCAN": 0.008, "PBEsol": 0.015, "PBEsol on the mesh": 0.015}, "spin_in_its_sphere_in_HSE06": {"s": -0.003, "p": -0.007, "d": 0.012}, "isotropic_a_MHz": {"HSE06": 15.1, "DD-PBE0": 13.7, "r²SCAN": 14.7, "PBEsol": 10.6, "PBEsol on the mesh": 10.8}, "axial_b_MHz": {"HSE06": -0.51, "DD-PBE0": -0.48, "r²SCAN": -0.47, "PBEsol": -0.38, "PBEsol on the mesh": -0.4}, "principal_values_in_HSE06_MHz": [16.0, 15.3, 14.1], "axis_of_b_in_HSE06": "-0.50 0.36 0.79"}], "zero_field_splitting": {"about": "It's for H = D(Sz² − S(S+1)/3) + E(Sx² − Sy²), and has only the electrons' magnetic dipole interaction, in one spin-polarised determinant. That leaves out spin–orbit coupling, which matters beside heavier atoms, or where two spins share one atom or a diatomic. It isn't corrected for spin contamination, which can change it by tens of per cent. A D or an E under about 150 MHz can be wholly the supercell's, and where E is near D/3, D's sign means little. Unless symmetry makes it zero, a small E beside a large D is rough, and is given only as a bound. It missed its check against 8 measured centres in diamond, SiC and h-BN: HSE06's median error in D's size was 42%, with 6 too large, and PBEsol's was 23%.", "D_MHz": {"HSE06": -2167, "DD-PBE0": -1896, "r²SCAN": -2075, "PBEsol": 1575}, "axis_in_HSE06": "-0.57 0.82 -0.03"}, "agreement_between_methods": {"about": "Each is against HSE06. The overlap is 1 − Σ|s − s′|/Σ(|s| + |s′|) over all atoms, and is 1 where their spins are the same. The counts and the mean are over the shells above that have a principal value of 5 MHz or more in HSE06, and the mean is of the changes' sizes, in the principal value whose axis lies nearest to that of HSE06's largest.", "DD-PBE0": {"overlap_of_the_atoms'_spins": 0.96, "shells_with_the_same_sign_of_a": "8 of 8", "same_strongest_shell": true, "mean_change_in_the_largest_principal_value_percent": 7}, "r²SCAN": {"overlap_of_the_atoms'_spins": 0.95, "shells_with_the_same_sign_of_a": "8 of 8", "same_strongest_shell": true, "mean_change_in_the_largest_principal_value_percent": 12}, "PBEsol": {"overlap_of_the_atoms'_spins": 0.85, "shells_with_the_same_sign_of_a": "8 of 8", "same_strongest_shell": true, "mean_change_in_the_largest_principal_value_percent": 28}}, "host_crystal": {"space_group": "P6_3mc", "primitive_cell_Å": ["3.0779 0.0000 0.0000", "-1.5390 2.6655 0.0000", "0.0000 0.0000 10.0772"], "supercell_matrix": [[0, 4, 0], [2, -1, -1], [-5, -2, 0]], "nearest_image_Å": 12.3}, "run_times": ["a rough start in PBEsol or PBEsol+U, an HSE06 relaxation, and the couplings in HSE06 and then in the three other methods, and in PBEsol on a mesh, in VASP (160 atoms): 3,558 s on 16 vCPUs (AMD EPYC).", "a rough start in PBEsol or PBEsol+U and an HSE06 relaxation of the other state, in VASP (160 atoms): 1,077 s on 16 vCPUs (Intel Xeon)."]}